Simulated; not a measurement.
{"formula": "Sr4AuIn3", "space_group": "P4/mmm", "property": "plasma frequency and Fermi velocity", "method": {"name": "r²SCAN", "program": "The DFT code and BoltzTraP2 26.3.1", "known_error": "In our tests on 28 metals, its plasma frequencies missed the measured ones by 13% in the median and were mostly too high, most of all in the magnets Fe and FeSn, at 1.7 and 2.6 times the measured."}, "notes": ["BoltzTraP2 interpolated the bands from 225 irreducible k-points. The sums over the Fermi surface are at 300 K, without spin–orbit coupling. The plasma frequency is Drude's, unscreened. All electrons are taken to have one mean free path λ, which isn't calculated. Correlations that make electrons heavier are left out."], "values": {"plasma_frequency_eV": 4.75, "rms_fermi_velocity_1e5_m_per_s": 7.26, "resistivity_times_mean_free_path_1e-16_ohm_m2": 17.3, "lowest_plasma_frequency_eV": 4.07, "highest_plasma_frequency_eV": 5.05, "resistivity_times_mean_free_path_along_best_axis_1e-16_ohm_m2": 15.2, "resistivity_times_mean_free_path_along_worst_axis_1e-16_ohm_m2": 23.9}, "structure": {"cell": {"a": 3.945, "c": 16.39}, "sites": [["Sr", "2g", 0, 0, 0.1134], ["Sr", "2g", 0, 0, 0.3726], ["Au", "1c", 0.5, 0.5, 0], ["In", "1d", 0.5, 0.5, 0.5], ["In", "2h", 0.5, 0.5, 0.2453]], "relaxed_in": "r²SCAN", "starting_structure": "a calculated one from the Alexandria database"}, "ground_state": {"method": "r²SCAN", "program": "dft", "energy_above_hull_meV_per_atom": 46, "magnetic_order": "none"}, "notes_on_the_results": {"notes": ["The plasma frequency is 5.05 eV in the ab plane and 4.07 along c, with a root mean square of 4.75. On their own k-mesh, these sums have 0.52 states per eV and atom at the Fermi level.", "The resistivity times λ is 15.2 × 10⁻¹⁶ Ω m² in the ab plane and 23.9 along c, with a harmonic mean of 17.3."]}, "run_times": {"this_property": ["r²SCAN single point with band energies (8 atoms, 196 k-points, bands at 44 k-points): 19 s on 4 vCPUs (AMD EPYC).", "r²SCAN single point with band energies, 4 runs (8 atoms, 196 k-points): from 9 s (bands at 225 k-points) to 17 s (bands at 320 k-points) on 16 vCPUs (AMD EPYC), summing to 53 s.", "BoltzTraP2, band interpolation and Boltzmann transport, 3 runs (8 atoms, 9 bands): from 12 s (225 irreducible k-points) to 13 s (98 irreducible k-points) on 4 vCPUs (Intel Xeon), summing to 38 s.", "Together these used 18 vCPU-minutes."]}}